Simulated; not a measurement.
{"formula": "TlWH2Cl8", "space_group": "P-1", "property": "band gap", "method": {"name": "HSE06, without phonons or spin–orbit coupling", "program": "dft", "known_error": "In our one test on a magnet of a 4d or 5d metal HSE06's gap was about 2 eV wider than the measured one, and in 44 magnetic insulators of 3d metals it missed by 0.7 eV on average."}, "notes": ["The least direct gap is taken within one spin.", "Spin–orbit coupling, which is left out, may narrow this gap.", "In our tests on 202 insulators with thallium, it took 0.15 eV off the gap in the median, and up to 1.0.", "An atomic sphere holds only a third to three quarters of a 4d or 5d ion's spin.", "Coordinates of k are in the reciprocal axes of the conventional cell.", "The remaining notes are on the crystal's structure and ground state.", "The magnetic orders were compared without spin–orbit coupling, which is strong on W, and can change which is lowest.", "r²SCAN+U+rVV10 can choose the wrong magnetic order, or give one to a crystal that really has none.", "A U can give moments to a compound with one d electron that really has none, as it does the metal SrVO₃, and VO₂, whose ions really pair."], "caution": "The crystal's structure or ground state is in some doubt; see the notes after the results.", "values": {"band_gap_eV": 1.16, "gap_type": "indirect", "valence_top_at": "zone-boundary point k = (0, 0.5, 0.5)", "conduction_bottom_at": "zone-boundary point k = (0.5, 0.5, 0)", "least_direct_gap_eV": 1.37, "least_direct_gap_at": "zone-boundary point k = (0, 0, 0.5)", "band_gap_with_spin_orbit_eV": null, "sizes_of_the_largest_moments_within_atomic_spheres_μB": {"W": 0.59}}, "structure": {"cell": {"a": 6.277, "b": 5.984, "c": 7.676, "alpha": 77, "beta": 84.39, "gamma": 79.47}, "sites": [["Tl", "1a", 0, 0, 0], ["W", "1g", 0, 0.5, 0.5], ["H", "2i", 0.4098, 0.3785, 0.1893], ["Cl", "2i", 0.2054, 0.1354, 0.5562], ["Cl", "2i", 0.3019, 0.6521, 0.3377], ["Cl", "2i", 0.1076, 0.5573, 0.7702], ["Cl", "2i", 0.4541, 0.2043, 0.107]], "relaxed_in": "r²SCAN+U+rVV10 (U = 3 eV on W)", "starting_structure": "a calculated one from the Alexandria database"}, "ground_state": {"method": "r²SCAN+U+rVV10", "program": "dft", "energy_above_hull_meV_per_atom": 13, "band_gap_eV": 1.15, "band_gap_with_spin_orbit_eV": 1.14, "magnetic_order": "ferromagnetic", "kind_of_order_is_decided_in_this_method": false}, "notes_on_the_results": {"notes": ["Both edges belong to the majority spin.", "HSE06 with spin–orbit coupling isn't set up here for magnets. The change that the coupling makes in r²SCAN+U+rVV10 would leave a gap of 1.15 eV, but what it does to this partly filled shell there needn't hold in HSE06.", "The remaining notes are on the crystal's structure and ground state.", "The crystal's relaxation moved far from the starting structure.", "The crystal's strongest bonds, judged by their lengths, formed chains before its relaxation, and now form a three-dimensional network.", "Started from a learned potential's guess instead, DFT relaxes the crystal into another form, with space group P-1 and 23.08 Å³ per atom, which is 3 meV per atom lower.", "The gap in r²SCAN+U+rVV10 may be too narrow, but a U on Mo or W can also open a gap in a crystal that is really a metal."]}, "run_times": {"this_property": ["HSE06 single point with band energies, 2 runs (12 atoms, 30 k-points, bands at 8 k-points, spin-polarised): 32 to 34 s each on 16 vCPUs (AMD EPYC).", "PBEsol+U single point, 2 runs (12 atoms, 12 k-points, spin-polarised): 7 to 8 s each on 4 vCPUs (Intel Xeon).", "PBEsol+U search for the lowest filling of the orbitals (12 atoms, 12 k-points, spin-polarised, light settings): 1.8 min on 4 vCPUs (Intel Xeon).", "Together these used 26 vCPU-minutes."]}}